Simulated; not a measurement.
{"formula": "LaCu2Ga5", "space_group": "Immm", "property": "plasma frequency and Fermi velocity", "method": {"name": "r²SCAN", "program": "The DFT code and BoltzTraP2 26.3.1", "known_error": "In our tests on 28 metals, its plasma frequencies missed the measured ones by 13% in the median and were mostly too high, most of all in the magnets Fe and FeSn, at 1.7 and 2.6 times the measured."}, "notes": ["BoltzTraP2 interpolated the bands from 5503 irreducible k-points. The sums over the Fermi surface are at 300 K, without spin–orbit coupling. The plasma frequency is Drude's, unscreened. All electrons are taken to have one mean free path λ, which isn't calculated. Correlations that make electrons heavier are left out."], "structure": {"cell": {"a": 4.062, "b": 6.992, "c": 9.84}, "sites": [["La", "2a", 0, 0, 0], ["Cu", "4j", 0.5, 0, 0.2584], ["Ga", "2d", 0.5, 0, 0.5], ["Ga", "8l", 0, 0.1901, 0.3515]], "relaxed_in": "r²SCAN", "starting_structure": "a calculated one from the Alexandria database"}, "values": {"plasma_frequency_eV": 4.66, "rms_fermi_velocity_1e5_m_per_s": 7.46, "resistivity_times_mean_free_path_1e-16_ohm_m2": 18.0, "lowest_plasma_frequency_eV": 4.05, "highest_plasma_frequency_eV": 5.39, "resistivity_times_mean_free_path_along_best_axis_1e-16_ohm_m2": 14.3, "resistivity_times_mean_free_path_along_worst_axis_1e-16_ohm_m2": 22.2}, "ground_state": {"method": "r²SCAN", "program": "dft", "energy_above_hull_meV_per_atom": 49, "magnetic_order": "none"}, "notes_on_the_results": {"notes": ["The plasma frequency is 5.39 eV along a, 4.45 along c and 4.05 along b, with a root mean square of 4.66. On their own k-mesh, these sums have 0.26 states per eV and atom at the Fermi level.", "The resistivity times λ is 14.3 × 10⁻¹⁶ Ω m² along a, 19.4 along c and 22.2 along b, with a harmonic mean of 18.0."]}, "run_times": {"this_property": ["r²SCAN single point with band energies (8 atoms, 320 k-points, bands at 98 k-points): 22 s on 4 vCPUs (AMD EPYC).", "r²SCAN single point with band energies, 10 runs (8 atoms, 320 k-points): from 8 s (bands at 244 k-points) to 37 s (bands at 1,834 k-points) on 16 vCPUs (AMD EPYC), summing to 3.2 min.", "BoltzTraP2, band interpolation and Boltzmann transport, 4 runs (8 atoms, 5 bands): from 7 s (98 irreducible k-points) to 31 s (1,976 irreducible k-points) on 4 vCPUs (AMD EPYC), summing to 63 s.", "BoltzTraP2, band interpolation and Boltzmann transport (8 atoms, 5 bands, 5,503 irreducible k-points): 2.5 min on 32 vCPUs (AMD EPYC).", "Together these used 2.3 vCPU-hours."]}}